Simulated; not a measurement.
{"material": "monolayer PtSe₂ on TaN(110)", "family": "contacts to monolayer semiconductors", "design": {"channel": "PtSe2", "contact": "TaN", "face": "(110)"}, "system": "monolayer PtSe₂ on TaN(110)", "channel": "PtSe₂", "contact": "TaN", "contact_structure": "rock salt", "contact_face": "(110)", "method": "One unstrained sheet on a slab of the contact, relaxed in r²SCAN+rVV10 by our DFT code, with 0.1 eV of Gaussian smearing, from a structure that the learned potential PET-MAD had chosen and relaxed. The free sheet's HSE06 band edges, with spin–orbit shifts from r²SCAN in VASP, are placed by the electrostatic potential at the sheet's innermost atoms. The values are the cells' weighted mean.", "check_against_measurements": {"summary": "Against published spectra of 18 monolayers on clean conductors (such as those of Bruix et al.), hole barriers were 0.20 eV off (root mean square, and 0.64 at worst), and the change from one channel to another 0.13 eV off, while three monolayer transistors' electron barriers (Xing et al. and Liu et al.) were 0.16 to 0.63 eV under the calculated ones. The change from one contact to another is much less sure: in those spectra it was 0.23 eV off, no better than predicting no change (0.20), and in devices, mostly of thicker flakes that were calculated as one sheet, it was 0.34 eV off against 0.42, a gain that rests on one laboratory's series, with only 5 of 14 large calculated changes measured at half their size or more. One more measured contact gave no result, as its relaxation didn't settle. A later comparison, with one spectrum each of MoSSe, WSSe, PtTe₂, phosphorene, arsenene and PbI₂ (such as that of Sakano et al.), was worse: their hole barriers were 0.38 eV off (0.73 for phosphorene), and a change of channel 0.41 eV, against 0.73 for predicting none. Beyond those, only the dichalcogenides of Mo and W, PtSe₂, InSe and GaSe were compared. The other properties, the metallic compounds and most of the other contacts weren't.", "properties": {"electron barrier": {"bar": "missed, with an error of 0.23 eV in a change of contact in spectra, against 0.20 for predicting no change, though it met the bar in devices and, over all the spectra, for a change of channel", "least_change_taken_as_resolved": "0.45 eV"}, "hole barrier": {"bar": "missed, with an error of 0.23 eV in a change of contact in spectra, against 0.20 for predicting no change, though it met the bar in devices and, over all the spectra, for a change of channel", "least_change_taken_as_resolved": "0.45 eV"}}, "failed": {"a barrier's change between two contacts, against spectra": "an error in a change of 0.23 eV, against a bar of 0.40 and 0.20 for predicting no change, though it beat that against devices"}}, "limits": "This is an ideal, clean and static contact to an undoped sheet, unlike a metal that is evaporated straight onto one. The free sheet's edges are moved rigidly, which leaves out the contact's screening of the gap and the mixing of their states. Barriers read from transistors can be far lower. Only pure Fe, Co and Ni have spin, and no charge density wave is looked for, though a contact's free top layer can relax into one. The sheet can shift one thin slab's work function by up to about 0.3 eV.", "caution": "Some of these results are doubtful; see the notes after them.", "definitions": "The electron barrier is the sheet's conduction edge less the Fermi level, and the hole barrier the Fermi level less its valence edge. The spacing is between the two facing planes of atoms. The work of separation parts the two without letting either relax.", "free_sheet": {"structure": "1T", "lattice_A": [3.684, 3.684], "ionisation_energy_eV": 5.874, "electron_affinity_eV": 4.133}, "values": {"electron_barrier_eV": 1.386, "hole_barrier_eV": 0.355, "work_function_of_slab_underside_eV": 4.33, "vacuum_level_change_on_adding_sheet_eV": 0.678, "rigid_work_of_separation_J_per_m2": 2.985, "spacing_between_outer_planes_A": 2.291}, "cells": [{"contact_thickness": "6 planes", "contact_strains": [0.0286, -0.0202], "area_A2": 82.29, "weight": 0.5, "values": {"electron_barrier_eV": 1.249, "hole_barrier_eV": 0.492, "work_function_of_slab_underside_eV": 4.188, "vacuum_level_change_on_adding_sheet_eV": 0.792, "rigid_work_of_separation_J_per_m2": 2.221, "spacing_between_outer_planes_A": 2.337}, "largest_force_eV_per_A": 0.015, "structure_from_learned_potential": {"cell_A": [[0.0, 6.382, 0.0], [-12.896, -3.191, 0.0], [0.0, 0.0, 26.918]], "symbols": ["Pt", "Se", "Se", "Pt", "Se", "Se", "Pt", "Se", "Se", "Pt", "Se", "Se", "Pt", "Se", "Se", "Pt", "Se", "Se", "Pt", "Se", "Se", "Ta", "Ta", "Ta", "Ta", "Ta", "Ta", "N", "N", "N", "N", "N", "N", "Ta", "Ta", "Ta", "Ta", "Ta", "Ta", "N", "N", "N", "N", "N", "N", "Ta", "Ta", "Ta", "Ta", "Ta", "Ta", "N", "N", "N", "N", "N", "N", "Ta", "Ta", "Ta", "Ta", "Ta", "Ta", "N", "N", "N", "N", "N", "N", "Ta", "Ta", "Ta", "Ta", "Ta", "Ta", "N", "N", "N", "N", "N", "N", "Ta", "Ta", "Ta", "Ta", "Ta", "Ta", "N", "N", "N", "N", "N", "N"], "positions_A": [[-16.387, 0.732, 18.478], [-16.507, 3.017, 19.662], [-14.471, 1.739, 17.247], [-12.79, 0.889, 18.823], [-12.806, 3.239, 19.793], [-11.049, 1.753, 17.307], [-14.672, 3.996, 18.306], [-14.667, 6.019, 19.861], [-12.843, 4.755, 16.722], [-9.192, 0.781, 18.627], [-9.1, 3.127, 19.706], [-7.57, 1.636, 16.992], [-10.946, 4.036, 18.325], [-10.952, 6.031, 19.918], [-8.96, 4.771, 16.701], [-5.506, 0.668, 18.237], [-5.458, 2.798, 19.606], [-3.809, 1.589, 16.728], [-7.224, 3.879, 18.211], [-7.238, 5.954, 19.657], [-5.127, 4.814, 16.878], [-0.06, 0.008, 14.589], [-4.324, -0.023, 14.656], [-8.507, 0.026, 14.657], [-0.084, 3.198, 14.619], [-4.304, 3.216, 14.66], [-8.531, 3.175, 14.632], [-6.423, 0.011, 14.696], [-10.752, 0.013, 14.631], [-2.181, 3.216, 14.725], [-6.426, 3.186, 14.652], [-10.753, 3.19, 14.616], [-2.173, -0.006, 14.642], [-10.748, 1.596, 13.364], [-2.126, 4.772, 13.323], [-6.463, -1.582, 13.321], [-10.741, -1.58, 13.369], [-2.129, 1.624, 13.339], [-6.458, 1.588, 13.31], [-4.302, 4.783, 13.063], [-8.623, -1.586, 13.13], [0.026, 1.607, 13.123], [-4.283, 1.599, 13.126], [-8.608, 1.586, 13.061], [0.018, 4.779, 13.045], [-8.597, 0.0, 11.536], [0.0, 3.191, 11.536], [-4.298, 3.191, 11.536], [-8.597, 3.191, 11.536], [0.0, 0.0, 11.536], [-4.298, 0.0, 11.536], [-2.149, 3.191, 11.731], [-6.448, 3.191, 11.731], [-10.746, 3.191, 11.731], [-2.149, 0.0, 11.731], [-6.448, 0.0, 11.731], [-10.746, 0.0, 11.731], [-6.448, -1.595, 10.208], [-10.746, -1.595, 10.208], [-2.149, 1.595, 10.208], [-6.448, 1.595, 10.208], [-10.746, 1.595, 10.208], [-2.149, 4.786, 10.208], [0.0, 1.595, 9.987], [-4.298, 1.595, 9.987], [-8.597, 1.595, 9.987], [0.0, 4.786, 9.987], [-4.298, 4.786, 9.987], [-8.597, -1.595, 9.987], [-4.298, 3.191, 8.373], [-8.597, 3.191, 8.373], [0.0, 0.0, 8.373], [-4.298, 0.0, 8.373], [-8.597, 0.0, 8.373], [0.0, 3.191, 8.373], [-10.746, 3.191, 8.65], [-2.149, 0.0, 8.65], [-6.448, 0.0, 8.65], [-10.746, 0.0, 8.65], [-2.149, 3.191, 8.65], [-6.448, 3.191, 8.65], [-2.149, 1.595, 7.193], [-6.448, 1.595, 7.193], [-10.746, 1.595, 7.193], [-2.149, 4.786, 7.193], [-6.448, -1.595, 7.193], [-10.746, -1.595, 7.193], [-8.597, 1.595, 7.0], [0.0, 4.786, 7.0], [-4.298, 4.786, 7.0], [-8.597, -1.595, 7.0], [0.0, 1.595, 7.0], [-4.298, 1.595, 7.0]]}, "structure_after_dft": {"cell_A": [[0.0, 6.382, 0.0], [-12.896, -3.191, 0.0], [0.0, 0.0, 26.918]], "symbols": ["Pt", "Se", "Se", "Pt", "Se", "Se", "Pt", "Se", "Se", "Pt", "Se", "Se", "Pt", "Se", "Se", "Pt", "Se", "Se", "Pt", "Se", "Se", "Ta", "Ta", "Ta", "Ta", "Ta", "Ta", "N", "N", "N", "N", "N", "N", "Ta", "Ta", "Ta", "Ta", "Ta", "Ta", "N", "N", "N", "N", "N", "N", "Ta", "Ta", "Ta", "Ta", "Ta", "Ta", "N", "N", "N", "N", "N", "N", "Ta", "Ta", "Ta", "Ta", "Ta", "Ta", "N", "N", "N", "N", "N", "N", "Ta", "Ta", "Ta", "Ta", "Ta", "Ta", "N", "N", "N", "N", "N", "N", "Ta", "Ta", "Ta", "Ta", "Ta", "Ta", "N", "N", "N", "N", "N", "N"], "positions_A": [[-16.32, 0.69, 18.474], [-16.345, 2.92, 19.672], [-14.366, 1.712, 17.228], [-12.687, 0.876, 18.826], [-12.723, 3.268, 19.834], [-10.884, 1.763, 17.412], [-14.556, 3.958, 18.307], [-14.567, 5.992, 19.818], [-12.749, 4.745, 16.752], [-9.057, 0.832, 18.776], [-9.005, 3.203, 19.81], [-7.422, 1.651, 17.125], [-10.854, 4.042, 18.391], [-10.866, 6.051, 19.955], [-8.9, 4.759, 16.748], [-5.402, 0.64, 18.338], [-5.384, 2.779, 19.641], [-3.716, 1.565, 16.805], [-7.156, 3.885, 18.29], [-7.143, 5.95, 19.738], [-5.098, 4.805, 16.939], [0.137, 0.026, 14.596], [-4.424, 0.0, 14.648], [-8.428, -0.006, 14.649], [-0.166, 3.17, 14.642], [-4.162, 3.177, 14.655], [-8.748, 3.215, 14.609], [-6.423, 0.0, 14.879], [-10.747, -0.006, 14.539], [-2.16, 3.188, 14.896], [-6.45, 3.193, 14.518], [-10.756, 3.194, 14.842], [-2.144, 0.002, 14.505], [-10.742, 1.631, 13.405], [-2.159, 4.725, 13.393], [-6.459, -1.541, 13.38], [-10.748, -1.625, 13.372], [-2.142, 1.655, 13.375], [-6.446, 1.544, 13.388], [-4.314, 4.792, 13.094], [-8.607, -1.591, 13.104], [0.004, 1.606, 13.097], [-4.288, 1.609, 13.106], [-8.59, 1.571, 13.082], [-0.004, 4.762, 13.086], [-8.597, 0.0, 11.503], [0.0, 3.191, 11.503], [-4.298, 3.191, 11.503], [-8.597, 3.191, 11.503], [0.0, 0.0, 11.503], [-4.298, 0.0, 11.503], [-2.149, 3.191, 11.706], [-6.448, 3.191, 11.706], [-10.746, 3.191, 11.706], [-2.149, 0.0, 11.706], [-6.448, 0.0, 11.706], [-10.746, 0.0, 11.706], [-6.448, -1.595, 10.182], [-10.746, -1.595, 10.182], [-2.149, 1.595, 10.182], [-6.448, 1.595, 10.182], [-10.746, 1.595, 10.182], [-2.149, 4.786, 10.182], [0.0, 1.595, 9.964], [-4.298, 1.595, 9.964], [-8.597, 1.595, 9.964], [0.0, 4.786, 9.964], [-4.298, 4.786, 9.964], [-8.597, -1.595, 9.964], [-4.298, 3.191, 8.319], [-8.597, 3.191, 8.319], [0.0, 0.0, 8.319], [-4.298, 0.0, 8.319], [-8.597, 0.0, 8.319], [0.0, 3.191, 8.319], [-10.746, 3.191, 8.601], [-2.149, 0.0, 8.601], [-6.448, 0.0, 8.601], [-10.746, 0.0, 8.601], [-2.149, 3.191, 8.601], [-6.448, 3.191, 8.601], [-2.149, 1.595, 7.202], [-6.448, 1.595, 7.202], [-10.746, 1.595, 7.202], [-2.149, 4.786, 7.202], [-6.448, -1.595, 7.202], [-10.746, -1.595, 7.202], [-8.597, 1.595, 6.942], [0.0, 4.786, 6.942], [-4.298, 4.786, 6.942], [-8.597, -1.595, 6.942], [0.0, 1.595, 6.942], [-4.298, 1.595, 6.942]]}}, {"contact_thickness": "7 planes", "contact_strains": [0.0286, -0.0202], "area_A2": 82.29, "weight": 0.5, "values": {"electron_barrier_eV": 1.523, "hole_barrier_eV": 0.218, "work_function_of_slab_underside_eV": 4.471, "vacuum_level_change_on_adding_sheet_eV": 0.564, "rigid_work_of_separation_J_per_m2": 3.75, "spacing_between_outer_planes_A": 2.246}, "largest_force_eV_per_A": 0.029, "structure_from_learned_potential": {"cell_A": [[0.0, 6.382, 0.0], [-12.896, -3.191, 0.0], [0.0, 0.0, 28.666]], "symbols": ["Pt", "Se", "Se", "Pt", "Se", "Se", "Pt", "Se", "Se", "Pt", "Se", "Se", "Pt", "Se", "Se", "Pt", "Se", "Se", "Pt", "Se", "Se", "Ta", "Ta", "Ta", "Ta", "Ta", "Ta", "N", "N", "N", "N", "N", "N", "Ta", "Ta", "Ta", "Ta", "Ta", "Ta", "N", "N", "N", "N", "N", "N", "Ta", "Ta", "Ta", "Ta", "Ta", "Ta", "N", "N", "N", "N", "N", "N", "Ta", "Ta", "Ta", "Ta", "Ta", "Ta", "N", "N", "N", "N", "N", "N", "Ta", "Ta", "Ta", "Ta", "Ta", "Ta", "N", "N", "N", "N", "N", "N", "Ta", "Ta", "Ta", "Ta", "Ta", "Ta", "N", "N", "N", "N", "N", "N", "Ta", "Ta", "Ta", "Ta", "Ta", "Ta", "N", "N", "N", "N", "N", "N"], "positions_A": [[-16.725, 1.184, 20.566], [-17.214, 3.545, 21.286], [-14.997, 1.96, 19.022], [-13.212, 1.046, 20.438], [-13.178, 3.467, 21.353], [-11.667, 1.887, 18.73], [-15.099, 4.259, 19.987], [-14.992, 6.201, 21.602], [-13.074, 4.869, 18.268], [-9.696, 0.924, 19.937], [-9.355, 3.176, 21.17], [-8.083, 1.562, 18.196], [-11.234, 4.144, 19.83], [-11.302, 6.154, 21.38], [-9.037, 4.727, 18.289], [-6.101, 1.298, 19.843], [-5.729, 3.3, 21.666], [-4.152, 1.62, 18.349], [-7.348, 4.131, 20.023], [-7.742, 6.398, 21.119], [-5.25, 4.738, 18.498], [0.098, -0.004, 16.255], [-4.402, -0.222, 16.529], [-8.658, -0.059, 16.246], [0.094, 3.207, 16.184], [-4.388, 3.405, 16.492], [-8.652, 3.224, 16.246], [-6.433, 0.044, 16.133], [-10.734, 0.023, 16.303], [-2.226, 3.181, 16.171], [-6.449, 3.136, 16.151], [-10.734, 3.186, 16.243], [-2.24, 0.032, 16.166], [-10.751, 1.58, 14.854], [-2.14, 4.799, 14.93], [-6.433, -1.601, 14.875], [-10.77, -1.569, 14.872], [-2.195, 1.604, 14.881], [-6.419, 1.597, 14.772], [-4.288, 4.795, 14.671], [-8.608, -1.606, 14.614], [-0.046, 1.583, 14.718], [-4.304, 1.602, 14.733], [-8.581, 1.584, 14.666], [-0.004, 4.802, 14.617], [-8.597, 0.0, 13.071], [0.0, 3.191, 13.071], [-4.298, 3.191, 13.071], [-8.597, 3.191, 13.071], [0.0, 0.0, 13.071], [-4.298, 0.0, 13.071], [-2.149, 3.191, 13.316], [-6.448, 3.191, 13.316], [-10.746, 3.191, 13.316], [-2.149, 0.0, 13.316], [-6.448, 0.0, 13.316], [-10.746, 0.0, 13.316], [-6.448, -1.595, 11.819], [-10.746, -1.595, 11.819], [-2.149, 1.595, 11.819], [-6.448, 1.595, 11.819], [-10.746, 1.595, 11.819], [-2.149, 4.786, 11.819], [0.0, 1.595, 11.492], [-4.298, 1.595, 11.492], [-8.597, 1.595, 11.492], [0.0, 4.786, 11.492], [-4.298, 4.786, 11.492], [-8.597, -1.595, 11.492], [-4.298, 3.191, 10.006], [-8.597, 3.191, 10.006], [0.0, 0.0, 10.006], [-4.298, 0.0, 10.006], [-8.597, 0.0, 10.006], [0.0, 3.191, 10.006], [-10.746, 3.191, 10.132], [-2.149, 0.0, 10.132], [-6.448, 0.0, 10.132], [-10.746, 0.0, 10.132], [-2.149, 3.191, 10.132], [-6.448, 3.191, 10.132], [-2.149, 1.595, 8.388], [-6.448, 1.595, 8.388], [-10.746, 1.595, 8.388], [-2.149, 4.786, 8.388], [-6.448, -1.595, 8.388], [-10.746, -1.595, 8.388], [-8.597, 1.595, 8.567], [0.0, 4.786, 8.567], [-4.298, 4.786, 8.567], [-8.597, -1.595, 8.567], [0.0, 1.595, 8.567], [-4.298, 1.595, 8.567], [0.0, 0.0, 7.173], [-4.298, 0.0, 7.173], [-8.597, 0.0, 7.173], [0.0, 3.191, 7.173], [-4.298, 3.191, 7.173], [-8.597, 3.191, 7.173], [-6.448, 0.0, 7.0], [-10.746, 0.0, 7.0], [-2.149, 3.191, 7.0], [-6.448, 3.191, 7.0], [-10.746, 3.191, 7.0], [-2.149, 0.0, 7.0]]}, "structure_after_dft": {"cell_A": [[0.0, 6.382, 0.0], [-12.896, -3.191, 0.0], [0.0, 0.0, 28.666]], "symbols": ["Pt", "Se", "Se", "Pt", "Se", "Se", "Pt", "Se", "Se", "Pt", "Se", "Se", "Pt", "Se", "Se", "Pt", "Se", "Se", "Pt", "Se", "Se", "Ta", "Ta", "Ta", "Ta", "Ta", "Ta", "N", "N", "N", "N", "N", "N", "Ta", "Ta", "Ta", "Ta", "Ta", "Ta", "N", "N", "N", "N", "N", "N", "Ta", "Ta", "Ta", "Ta", "Ta", "Ta", "N", "N", "N", "N", "N", "N", "Ta", "Ta", "Ta", "Ta", "Ta", "Ta", "N", "N", "N", "N", "N", "N", "Ta", "Ta", "Ta", "Ta", "Ta", "Ta", "N", "N", "N", "N", "N", "N", "Ta", "Ta", "Ta", "Ta", "Ta", "Ta", "N", "N", "N", "N", "N", "N", "Ta", "Ta", "Ta", "Ta", "Ta", "Ta", "N", "N", "N", "N", "N", "N"], "positions_A": [[-16.813, 1.18, 20.725], [-16.632, 3.538, 21.542], [-14.98, 1.878, 19.14], [-13.086, 1.078, 20.397], [-13.016, 3.697, 21.401], [-11.562, 2.028, 18.776], [-14.924, 4.249, 19.923], [-14.836, 6.213, 21.542], [-12.991, 4.941, 18.283], [-9.457, 1.13, 19.883], [-9.237, 3.257, 21.16], [-7.921, 1.615, 18.065], [-11.099, 4.271, 19.854], [-11.074, 6.338, 21.329], [-8.869, 4.748, 18.339], [-5.459, 1.951, 20.58], [-5.808, 3.716, 22.132], [-4.102, 1.594, 18.431], [-7.23, 4.344, 20.273], [-7.421, 6.743, 21.083], [-5.221, 4.775, 18.516], [0.237, -0.042, 16.274], [-4.363, -0.223, 16.601], [-8.716, -0.038, 16.262], [0.188, 3.214, 16.146], [-4.346, 3.44, 16.591], [-8.698, 3.227, 16.217], [-6.367, 0.042, 16.048], [-10.69, 0.01, 16.354], [-2.235, 3.148, 16.124], [-6.355, 3.156, 16.046], [-10.66, 3.181, 16.342], [-2.232, 0.06, 16.126], [-10.774, 1.596, 14.872], [-2.196, 4.804, 15.0], [-6.349, -1.589, 14.853], [-10.779, -1.605, 14.878], [-2.188, 1.601, 14.805], [-6.363, 1.596, 14.7], [-4.264, 4.787, 14.682], [-8.54, -1.581, 14.641], [-0.066, 1.577, 14.681], [-4.287, 1.586, 14.718], [-8.559, 1.584, 14.668], [-0.078, 4.807, 14.62], [-8.597, 0.0, 13.05], [0.0, 3.191, 13.05], [-4.298, 3.191, 13.05], [-8.597, 3.191, 13.05], [0.0, 0.0, 13.05], [-4.298, 0.0, 13.05], [-2.149, 3.191, 13.276], [-6.448, 3.191, 13.276], [-10.746, 3.191, 13.276], [-2.149, 0.0, 13.276], [-6.448, 0.0, 13.276], [-10.746, 0.0, 13.276], [-6.448, -1.595, 11.764], [-10.746, -1.595, 11.764], [-2.149, 1.595, 11.764], [-6.448, 1.595, 11.764], [-10.746, 1.595, 11.764], [-2.149, 4.786, 11.764], [0.0, 1.595, 11.444], [-4.298, 1.595, 11.444], [-8.597, 1.595, 11.444], [0.0, 4.786, 11.444], [-4.298, 4.786, 11.444], [-8.597, -1.595, 11.444], [-4.298, 3.191, 9.93], [-8.597, 3.191, 9.93], [0.0, 0.0, 9.93], [-4.298, 0.0, 9.93], [-8.597, 0.0, 9.93], [0.0, 3.191, 9.93], [-10.746, 3.191, 10.149], [-2.149, 0.0, 10.149], [-6.448, 0.0, 10.149], [-10.746, 0.0, 10.149], [-2.149, 3.191, 10.149], [-6.448, 3.191, 10.149], [-2.149, 1.595, 8.476], [-6.448, 1.595, 8.476], [-10.746, 1.595, 8.476], [-2.149, 4.786, 8.476], [-6.448, -1.595, 8.476], [-10.746, -1.595, 8.476], [-8.597, 1.595, 8.42], [0.0, 4.786, 8.42], [-4.298, 4.786, 8.42], [-8.597, -1.595, 8.42], [0.0, 1.595, 8.42], [-4.298, 1.595, 8.42], [0.0, 0.0, 7.12], [-4.298, 0.0, 7.12], [-8.597, 0.0, 7.12], [0.0, 3.191, 7.12], [-4.298, 3.191, 7.12], [-8.597, 3.191, 7.12], [-6.448, 0.0, 7.009], [-10.746, 0.0, 7.009], [-2.149, 3.191, 7.009], [-6.448, 3.191, 7.009], [-10.746, 3.191, 7.009], [-2.149, 0.0, 7.009]]}}], "notes_on_the_results": {"notes": ["in the first cell, the atoms of the sheet's lowest plane lie from 2.08 to 2.75 Å over the contact's top plane, and the barriers are means over places that differ by up to 0.94 eV", "in the second cell, the atoms of the sheet's lowest plane lie from 1.80 to 2.88 Å over the contact's top plane, and the barriers are means over places that differ by up to 1.24 eV", "a bond in the sheet has changed by over 10%, so the barriers only say where the free sheet's edges would lie"]}, "run_times": ["starting structure from the learned potential PET-MAD, 2 runs (93 to 105 atoms): 75 to 136 s each on 16 vCPUs (AMD EPYC).", "r²SCAN+rVV10 relaxation in our DFT code (93 atoms): 1,849 s on 16 vCPUs (AMD EPYC).", "r²SCAN+rVV10 single point in our DFT code, 2 runs (93 to 105 atoms): 99 to 200 s each on 60 vCPUs (AMD EPYC).", "r²SCAN+rVV10 single points on the whole and its two parts in our DFT code (93 atoms): 350 s on 16 vCPUs (Intel Xeon).", "r²SCAN+rVV10 relaxation in our DFT code, 2 runs (105 atoms): 370 to 2,058 s each on 60 vCPUs (AMD EPYC, Intel Xeon).", "r²SCAN+rVV10 single points on the whole and its two parts in our DFT code (105 atoms): 131 s on 60 vCPUs (AMD EPYC)."]}